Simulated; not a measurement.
{"formula": "Sr2LaF7", "space_group": "R3m", "property": "electric field gradients and quadrupole couplings", "method": {"name": "r²SCAN", "program": "dft", "known_error": "In our tests on 74 crystals, 83 quadrupole couplings of various elements lay typically 10% from the measured ones, and within 25% four times in five, though small ones can be far off."}, "notes": ["The gradients are for atoms at rest. Vzz is the tensor's principal value of largest size. A coupling is the size of eQVzz/h, for the isotope's tabulated quadrupole moment Q (Stone, IAEA, INDC(NDS)-0833, 2021). A site's number counts its element's sites in the structure's order.", "The remaining notes are on the crystal's structure and ground state.", "The gap of a halide in r²SCAN is typically 25 to 35% too narrow, by our tests."], "values": {"sites": {"Sr1": {"Vzz_1e21_V_per_m2": -3.07, "asymmetry": 0.0, "isotope": "87Sr", "quadrupole_coupling_size_MHz": 22.6, "highest_NQR_line_MHz": 3.77}, "Sr2": {"Vzz_1e21_V_per_m2": -3.04, "asymmetry": 0.0, "isotope": "87Sr", "quadrupole_coupling_size_MHz": 22.4, "highest_NQR_line_MHz": 3.73}, "Sr3": {"Vzz_1e21_V_per_m2": 6.87, "asymmetry": 0.0, "isotope": "87Sr", "quadrupole_coupling_size_MHz": 50.7, "highest_NQR_line_MHz": 8.44}, "Sr4": {"Vzz_1e21_V_per_m2": -0.34, "asymmetry": 0.0, "isotope": "87Sr", "quadrupole_coupling_size_MHz": 2.5, "highest_NQR_line_MHz": 0.416}, "La1": {"Vzz_1e21_V_per_m2": 11.3, "asymmetry": 0.0, "Vzz_axis": "along c (towards a neighbouring F)", "isotope": "139La", "quadrupole_coupling_size_MHz": 56.4, "highest_NQR_line_MHz": 12.1}, "La2": {"Vzz_1e21_V_per_m2": 20.2, "asymmetry": 0.0, "Vzz_axis": "along c (towards a neighbouring F)", "isotope": "139La", "quadrupole_coupling_size_MHz": 100, "highest_NQR_line_MHz": 21.5}, "F1": {"Vzz_1e21_V_per_m2": -0.12, "asymmetry": 0.0}, "F2": {"Vzz_1e21_V_per_m2": 0.27, "asymmetry": 0.0}, "F3": {"Vzz_1e21_V_per_m2": -1.34, "asymmetry": 0.0}, "F4": {"Vzz_1e21_V_per_m2": -0.14, "asymmetry": 0.01}, "F5": {"Vzz_1e21_V_per_m2": 1.36, "asymmetry": 0.0}, "F6": {"Vzz_1e21_V_per_m2": 0.35, "asymmetry": 0.0}, "F7": {"Vzz_1e21_V_per_m2": 2.44, "asymmetry": 0.0}, "F8": {"Vzz_1e21_V_per_m2": -0.78, "asymmetry": 0.0}, "F9": {"Vzz_1e21_V_per_m2": -0.173, "asymmetry": 0.0}, "F10": {"Vzz_1e21_V_per_m2": -0.46, "asymmetry": 0.0}, "F11": {"Vzz_1e21_V_per_m2": -1.3, "asymmetry": 0.0}, "F12": {"Vzz_1e21_V_per_m2": -2.4, "asymmetry": 0.0}, "F13": {"Vzz_1e21_V_per_m2": -2.76, "asymmetry": 0.0}, "F14": {"Vzz_1e21_V_per_m2": -2.04, "asymmetry": 0.0}}}, "structure": {"cell": {"a": 4.084, "c": 62.97}, "sites": [["Sr", "3a", 0, 0, 0], ["Sr", "3a", 0, 0, 0.1606], ["Sr", "3a", 0, 0, 0.4399], ["Sr", "3a", 0, 0, 0.7201], ["La", "3a", 0, 0, 0.2764], ["La", "3a", 0, 0, 0.5496], ["F", "3a", 0, 0, 0.0406], ["F", "3a", 0, 0, 0.1201], ["F", "3a", 0, 0, 0.1983], ["F", "3a", 0, 0, 0.237], ["F", "3a", 0, 0, 0.3187], ["F", "3a", 0, 0, 0.4008], ["F", "3a", 0, 0, 0.5097], ["F", "3a", 0, 0, 0.6089], ["F", "3a", 0, 0, 0.6805], ["F", "3a", 0, 0, 0.76], ["F", "3a", 0, 0, 0.8143], ["F", "3a", 0, 0, 0.8793], ["F", "3a", 0, 0, 0.9233], ["F", "3a", 0, 0, 0.9624]], "relaxed_in": "r²SCAN", "starting_structure": "a calculated one from the Alexandria database"}, "ground_state": {"method": "r²SCAN", "program": "dft", "energy_above_hull_meV_per_atom": 68, "magnetic_order": "none"}, "notes_on_the_results": {"notes": ["The remaining notes are on the crystal's structure and ground state.", "The crystal's relaxation began in space group Cm with 20 atoms in the primitive cell, and ended within 0.03 Å of the higher symmetry of space group R3m."]}, "run_times": {"this_property": ["r²SCAN single point with electric field gradients (20 atoms, 144 k-points): 11 s on 16 vCPUs (AMD EPYC)."]}}